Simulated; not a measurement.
{"series": "On fluorinated β-Ga₂O₃(010), with 11.6 F per nm², a reagent hands one Cl to one Ga atom, and leaves with one of the surface's halogen atoms", "what_changes": "the reagent", "about": "These values are gathered from the members' own records, and the series may have further members that aren't given here. A pair of members is compared in the methods that have both. The methods disagree on it if two put it in opposite orders, each by more than any stated margin, and it's otherwise too close to tell if one is within that margin. Signs are counted likewise. A percentage is null where the mean size is within the margin. Agreement between methods doesn't show that they're right.", "quantities": [{"quantity": "the barrier from the lowest earlier minimum on the surface to the saddle, in eV", "methods_and_checks": ["A model of a step in thermal atomic layer etching. Materials and reagents are varied systematically, so this pair needn't be a known or workable etch. A star marks what is bound to the surface. Each gas is the one written molecule, though some would condense or form dimers, as those of Al and Ga do strongly. Plane-wave PAW DFT on slabs in the DFT code, with no zero-point terms. A learned potential proposed the structures, r²SCAN+rVV10 converged them, and any other method is a single point on those. This sort missed our check against the temperatures at which chlorosilanes begin to exchange Cl for F on fluoride powders, which tests only an order. Over 14 cases, the path's highest point over the free reagent in r²SCAN+rVV10 put 16 of 22 like pairs (73%) in the measured order, where the mark was 75% and chance gives 50%. No other reagent or sort of surface was tested. Si(CH₃)₄, which doesn't react, lay above SiCl₄ on 5 of the 5 fluorides that have both values, where the mark was 5 of 6. No single step's measured barrier was found. RPBE has no dispersion term, so can put a state that dispersion binds, as it does a large adsorbed molecule, far too high. The methods' agreement is therefore also counted without it. A search with twice the effort and another seed led DFT to a highest saddle or a product over 0.1 eV lower in 8 of 28 repeated cases (by up to 1.19 eV), and to another sort of outcome in 3. On bare oxides alone, it found a lower one in 4 of 7. "], "members": [{"member": "AlCl(CH₃)₂", "note": "F* + AlCl(CH₃)₂ → Cl* + AlF(CH₃)₂. Al goes to a terminal F that isn't bonded to that Ga atom. The Al–F bond is already made at the path's start, and its forming may have a barrier. In r²SCAN+rVV10 this path's own products lie 1.4 eV above the saddle. Once the gas had left, the ligand moved to another atom. It's on the prepared surface, which can rebuild to a lower form.", "r²SCAN+rVV10": 0.44, "HSE06-D3(BJ)": 0.45, "rev-vdW-DF2": 0.39, "RPBE": 0.41, "ωB97M-V": 0.36}, {"member": "AlCl₂(CH₃)", "note": "F* + AlCl₂(CH₃) → Cl* + AlFCl(CH₃). Al goes to a bridging F that isn't bonded to that Ga atom. In r²SCAN+rVV10 this path's own products lie 1.3 eV above the saddle. No path was converged up to one of its minima, so a higher saddle may lie there. It's on the prepared surface, which can rebuild to a lower form. Its own record lists a doubt.", "r²SCAN+rVV10": 0.71, "HSE06-D3(BJ)": 0.72, "rev-vdW-DF2": 0.78, "RPBE": 1.04, "ωB97M-V": 0.75}, {"member": "AlCl₃", "note": "F* + AlCl₃ → Cl* + AlFCl₂. Al goes to a bridging F that isn't bonded to that Ga atom. In r²SCAN+rVV10 this path's own products lie 1.2 eV above the saddle. No path was converged up to one of its minima, so a higher saddle may lie there. It's on the prepared surface, which can rebuild to a lower form. Its own record lists a doubt.", "r²SCAN+rVV10": 0.7, "HSE06-D3(BJ)": 0.69, "rev-vdW-DF2": 0.77, "RPBE": 1.03}, {"member": "BCl₃", "note": "F* + BCl₃ → Cl* + BFCl₂. B goes to a terminal F that isn't bonded to that Ga atom. Once the gas had left, the ligand moved to another atom. It's on the prepared surface, which can rebuild to a lower form. The path rises with no saddle."}, {"member": "CCl₄", "note": "F* + CCl₄ → Cl* + CFCl₃. C goes to a terminal F that isn't bonded to that Ga atom. On its way CCl₃ is held as a cation, with a Bader charge of +0.9. Once the gas had left, the ligand moved to another atom. It's on the prepared surface, which can rebuild to a lower form. Its own record lists a doubt. Its saddle is very loose, or another motion's.", "r²SCAN+rVV10": 0.44, "HSE06-D3(BJ)": 0.59, "rev-vdW-DF2": 0.41, "RPBE": 0.3, "ωB97M-V": 0.62}, {"member": "CH₃COCl", "note": "F* + CH₃COCl → Cl* + CH₃COF. C goes to a terminal F that isn't bonded to that Ga atom. On its way C₂H₃O is held as a cation, with a Bader charge of +0.8. In r²SCAN+rVV10 this path's own products lie 0.4 eV above the saddle. Once the gas had left, the ligand moved to another atom. It's on the prepared surface, which can rebuild to a lower form. Only a part of the step has a saddle."}, {"member": "GaCl₃", "note": "F* + GaCl₃ → Cl* + GaFCl₂. Ga goes to a terminal F that isn't bonded to that Ga atom. The Ga–F bond is already made at the path's start, and its forming may have a barrier. In r²SCAN+rVV10 this path's own products lie 1.3 eV above the saddle. Once the gas had left, the ligand moved to another atom. It's on the prepared surface, which can rebuild to a lower form.", "r²SCAN+rVV10": 0.76, "HSE06-D3(BJ)": 0.8, "rev-vdW-DF2": 0.75, "RPBE": 0.81, "ωB97M-V": 0.71}, {"member": "GeCl₄", "note": "F* + GeCl₄ → Cl* + GeFCl₃. Ge goes to a terminal F that isn't bonded to that Ga atom. The Ge–F bond forms before the path's start. A rough scan in DFT found no higher saddle on the way into that adduct. In r²SCAN+rVV10 this path's own products lie 0.1 eV above the saddle. Once the gas had left, the ligand moved to another atom. It's on the prepared surface, which can rebuild to a lower form. Its own record lists a doubt.", "r²SCAN+rVV10": 0.53, "HSE06-D3(BJ)": 0.49, "rev-vdW-DF2": 0.47, "RPBE": 0.35, "ωB97M-V": 0.53}, {"member": "HCl", "note": "F* + HCl → Cl* + HF. H goes to a bridging F of the same Ga atom. The H–F bond is already made at the path's start, and its forming may have a barrier. In r²SCAN+rVV10 this path's own products lie 0.4 eV above the saddle. It's on the prepared surface, which can rebuild to a lower form. Its path's highest saddle is another motion's."}, {"member": "NbCl₅", "note": "F* + NbCl₅ → Cl* + NbFCl₄. Nb goes to a terminal F that isn't bonded to that Ga atom. The Nb–F bond is already made at the path's start, and its forming may have a barrier. In r²SCAN+rVV10 this path's own products lie 0.9 eV above the saddle. Once the gas had left, the ligand moved to another atom. It's on the prepared surface, which can rebuild to a lower form.", "r²SCAN+rVV10": 0.49, "HSE06-D3(BJ)": 0.53, "rev-vdW-DF2": 0.5, "RPBE": 0.57, "ωB97M-V": 0.47}, {"member": "PCl₃", "note": "F* + PCl₃ → Cl* + PFCl₂. P goes to a bridging F that isn't bonded to that Ga atom. It's on the prepared surface, which can rebuild to a lower form. Its own record lists a doubt.", "r²SCAN+rVV10": 0.57, "HSE06-D3(BJ)": 0.62, "rev-vdW-DF2": 0.52, "RPBE": 0.79, "ωB97M-V": 0.71}, {"member": "SOCl₂", "note": "F* + SOCl₂ → Cl* + SOFCl. S goes to a bridging F that isn't bonded to that Ga atom. It's on the prepared surface, which can rebuild to a lower form. No saddle was found on its path, and the barrier is unknown."}, {"member": "SiCl(CH₃)₃", "note": "F* + SiCl(CH₃)₃ → Cl* + SiF(CH₃)₃. Si goes to a terminal F that isn't bonded to that Ga atom. Once the gas had left, the ligand moved to another atom. It's on the prepared surface, which can rebuild to a lower form. Its own record lists a doubt.", "r²SCAN+rVV10": 0.49, "HSE06-D3(BJ)": 0.5, "rev-vdW-DF2": 0.47, "RPBE": 0.56, "ωB97M-V": 0.46}, {"member": "SiCl₂(CH₃)₂", "note": "F* + SiCl₂(CH₃)₂ → Cl* + SiFCl(CH₃)₂. Si goes to a terminal F that isn't bonded to that Ga atom. Once the gas had left, the ligand moved to another atom. It's on the prepared surface, which can rebuild to a lower form. Its own record lists a doubt.", "r²SCAN+rVV10": 0.17, "HSE06-D3(BJ)": 0.17, "rev-vdW-DF2": 0.2, "RPBE": 0.46, "ωB97M-V": 0.14}, {"member": "SiCl₄", "note": "F* + SiCl₄ → Cl* + SiFCl₃. Si goes to a terminal F that isn't bonded to that Ga atom. The Si–F bond forms before the path's start. A rough scan in DFT found no higher saddle on the way into that adduct. Once the gas had left, the ligand moved to another atom. It's on the prepared surface, which can rebuild to a lower form. Its own record lists a doubt.", "r²SCAN+rVV10": 0.41, "HSE06-D3(BJ)": 0.42, "rev-vdW-DF2": 0.38, "RPBE": 0.4, "ωB97M-V": 0.39}, {"member": "SiF₃Cl", "note": "F* + SiF₃Cl → Cl* + SiF₄. Si goes to a terminal F that isn't bonded to that Ga atom. The Si–F bond forms before the path's start. A rough scan in DFT found no higher saddle on the way into that adduct. Once the gas had left, the ligand moved to another atom. It's on the prepared surface, which can rebuild to a lower form. Its own record lists a doubt. It counts from the gas bound at another site.", "r²SCAN+rVV10": 0.47, "HSE06-D3(BJ)": 0.48, "rev-vdW-DF2": 0.45, "RPBE": 0.52, "ωB97M-V": 0.48}, {"member": "SiHCl(CH₃)₂", "note": "F* + SiHCl(CH₃)₂ → Cl* + SiHF(CH₃)₂. Si goes to a terminal F that isn't bonded to that Ga atom. Once the gas had left, the ligand moved to another atom. It's on the prepared surface, which can rebuild to a lower form. Its own record lists a doubt.", "r²SCAN+rVV10": 0.54, "HSE06-D3(BJ)": 0.64, "rev-vdW-DF2": 0.61, "RPBE": 0.98, "ωB97M-V": 0.53}, {"member": "SiH₂Cl₂", "note": "F* + SiH₂Cl₂ → Cl* + SiH₂FCl. Si goes to a terminal F that isn't bonded to that Ga atom. The Si–F bond forms before the path's start. Any barrier on the way into that adduct is unknown. Once the gas had left, the ligand moved to another atom. It's on the prepared surface, which can rebuild to a lower form. Its own record lists a doubt.", "r²SCAN+rVV10": 0.1, "HSE06-D3(BJ)": 0.07, "rev-vdW-DF2": 0.07, "RPBE": -0.03, "ωB97M-V": 0.06}, {"member": "SnCl₄", "note": "F* + SnCl₄ → Cl* + SnFCl₃. Sn goes to a bridging F of the same Ga atom. The Sn–F bond is already made at the path's start, and its forming may have a barrier. In r²SCAN+rVV10 this path's own products lie 0.8 eV above the saddle. No path was converged up to one of its minima, so a higher saddle may lie there. It's on the prepared surface, which can rebuild to a lower form. Its own record lists a doubt. It counts from the gas bound at another site.", "r²SCAN+rVV10": 0.62, "HSE06-D3(BJ)": 0.59, "rev-vdW-DF2": 0.64, "RPBE": 0.78, "ωB97M-V": 0.61}, {"member": "TiCl₄", "note": "F* + TiCl₄ → Cl* + TiFCl₃. Ti goes to a bridging F of the same Ga atom. The Ti–F bond is already made at the path's start, and its forming may have a barrier. In r²SCAN+rVV10 this path's own products lie 0.4 eV above the saddle. No path was converged up to one of its minima, so a higher saddle may lie there. It's on the prepared surface, which can rebuild to a lower form. Its own record lists a doubt. Its saddle is very loose, or another motion's.", "r²SCAN+rVV10": 0.53, "HSE06-D3(BJ)": 0.41, "rev-vdW-DF2": 0.49, "RPBE": 0.21, "ωB97M-V": 0.54}]}, {"quantity": "the largest rise on the whole way from the reactants to the products, any desorption included, in eV", "methods_and_checks": ["A model of a step in thermal atomic layer etching. Materials and reagents are varied systematically, so this pair needn't be a known or workable etch. A star marks what is bound to the surface. Each gas is the one written molecule, though some would condense or form dimers, as those of Al and Ga do strongly. Plane-wave PAW DFT on slabs in the DFT code, with no zero-point terms. A learned potential proposed the structures, r²SCAN+rVV10 converged them, and any other method is a single point on those. This sort missed our check against the temperatures at which chlorosilanes begin to exchange Cl for F on fluoride powders, which tests only an order. Over 14 cases, the path's highest point over the free reagent in r²SCAN+rVV10 put 16 of 22 like pairs (73%) in the measured order, where the mark was 75% and chance gives 50%. No other reagent or sort of surface was tested. Si(CH₃)₄, which doesn't react, lay above SiCl₄ on 5 of the 5 fluorides that have both values, where the mark was 5 of 6. No single step's measured barrier was found. RPBE has no dispersion term, so can put a state that dispersion binds, as it does a large adsorbed molecule, far too high. The methods' agreement is therefore also counted without it. A search with twice the effort and another seed led DFT to a highest saddle or a product over 0.1 eV lower in 8 of 28 repeated cases (by up to 1.19 eV), and to another sort of outcome in 3. On bare oxides alone, it found a lower one in 4 of 7. "], "members": [{"member": "AlCl(CH₃)₂", "note": "F* + AlCl(CH₃)₂ → Cl* + AlF(CH₃)₂. Al goes to a terminal F that isn't bonded to that Ga atom. The Al–F bond is already made at the path's start, and its forming may have a barrier. In r²SCAN+rVV10 this path's own products lie 1.4 eV above the saddle. Once the gas had left, the ligand moved to another atom. It's on the prepared surface, which can rebuild to a lower form. In r²SCAN+rVV10 it is the leaving molecule's desorption (with any later settling of the surface), after the exchange, from the most strongly bound state that a separate search found, into which no path was calculated. Along the path alone it's 1.87 eV.", "r²SCAN+rVV10": 2.69, "HSE06-D3(BJ)": 2.48, "rev-vdW-DF2": 2.17, "RPBE": 1.04, "ωB97M-V": 2.58}, {"member": "AlCl₂(CH₃)", "note": "F* + AlCl₂(CH₃) → Cl* + AlFCl(CH₃). Al goes to a bridging F that isn't bonded to that Ga atom. In r²SCAN+rVV10 this path's own products lie 1.3 eV above the saddle. No path was converged up to one of its minima, so a higher saddle may lie there. It's on the prepared surface, which can rebuild to a lower form. In r²SCAN+rVV10 it is the leaving molecule's desorption (with any later settling of the surface), after the exchange, from the most strongly bound state that a separate search found, into which no path was calculated. Along the path alone it's 2.05 eV. Its own record lists a doubt.", "r²SCAN+rVV10": 2.68, "HSE06-D3(BJ)": 2.48, "rev-vdW-DF2": 2.18, "RPBE": 1.04, "ωB97M-V": 2.59}, {"member": "AlCl₃", "note": "F* + AlCl₃ → Cl* + AlFCl₂. Al goes to a bridging F that isn't bonded to that Ga atom. In r²SCAN+rVV10 this path's own products lie 1.2 eV above the saddle. No path was converged up to one of its minima, so a higher saddle may lie there. It's on the prepared surface, which can rebuild to a lower form. In r²SCAN+rVV10 it is the leaving molecule's desorption (with any later settling of the surface), after the exchange, from the most strongly bound state that a separate search found, into which no path was calculated. Along the path alone it's 2.09 eV. Its own record lists a doubt.", "r²SCAN+rVV10": 2.59, "HSE06-D3(BJ)": 2.45, "rev-vdW-DF2": 2.13, "RPBE": 1.11, "ωB97M-V": 2.51}, {"member": "BCl₃", "note": "F* + BCl₃ → Cl* + BFCl₂. B goes to a terminal F that isn't bonded to that Ga atom. Once the gas had left, the ligand moved to another atom. The path was followed only to where the leaving halogen is still bonded to the surface, so a saddle may follow, and the rise may be larger. It's on the prepared surface, which can rebuild to a lower form. In r²SCAN+rVV10 it is the leaving molecule's desorption (with any later settling of the surface), after the exchange, from the most strongly bound state that a separate search found, into which no path was calculated. Along the path alone it's 0.63 eV. No saddle was found on its path. Its own record lists a doubt. ", "HSE06-D3(BJ)": 0.8, "rev-vdW-DF2": 0.6, "RPBE": 0.0, "ωB97M-V": 0.95}, {"member": "CCl₄", "note": "F* + CCl₄ → Cl* + CFCl₃. C goes to a terminal F that isn't bonded to that Ga atom. On its way CCl₃ is held as a cation, with a Bader charge of +0.9. Once the gas had left, the ligand moved to another atom. A rearrangement probably hides the desorption's cost, so it may be far too low. It's on the prepared surface, which can rebuild to a lower form. In r²SCAN+rVV10 it is the leaving molecule's desorption (with any later settling of the surface), after the exchange, from the most strongly bound state that a separate search found, into which no path was calculated. Along the path alone it's 0.44 eV. Its own record lists a doubt. Its saddle is very loose, or another motion's.", "r²SCAN+rVV10": 0.66, "HSE06-D3(BJ)": 0.59, "rev-vdW-DF2": 0.45, "RPBE": 0.85, "ωB97M-V": 0.62}, {"member": "CH₃COCl", "note": "F* + CH₃COCl → Cl* + CH₃COF. C goes to a terminal F that isn't bonded to that Ga atom. On its way C₂H₃O is held as a cation, with a Bader charge of +0.8. In r²SCAN+rVV10 this path's own products lie 0.4 eV above the saddle. Once the gas had left, the ligand moved to another atom. Only a part of the step has a saddle, so this path may rise further. It's on the prepared surface, which can rebuild to a lower form. In r²SCAN+rVV10 it is the leaving molecule's desorption (with any later settling of the surface), after the exchange, from the most strongly bound state that a separate search found, into which no path was calculated. Along the path alone it's 0.70 eV. Its own record lists a doubt.", "r²SCAN+rVV10": 1.14, "HSE06-D3(BJ)": 1.01, "rev-vdW-DF2": 0.86, "RPBE": 0.31, "ωB97M-V": 1.1}, {"member": "GaCl₃", "note": "F* + GaCl₃ → Cl* + GaFCl₂. Ga goes to a terminal F that isn't bonded to that Ga atom. The Ga–F bond is already made at the path's start, and its forming may have a barrier. In r²SCAN+rVV10 this path's own products lie 1.3 eV above the saddle. Once the gas had left, the ligand moved to another atom. It's on the prepared surface, which can rebuild to a lower form. In r²SCAN+rVV10 it is the leaving molecule's desorption (with any later settling of the surface), after the exchange, from the most strongly bound state that a separate search found, into which no path was calculated. Along the path alone it's 2.02 eV.", "r²SCAN+rVV10": 2.18, "HSE06-D3(BJ)": 2.01, "rev-vdW-DF2": 1.65, "RPBE": 0.81, "ωB97M-V": 2.13}, {"member": "GeCl₄", "note": "F* + GeCl₄ → Cl* + GeFCl₃. Ge goes to a terminal F that isn't bonded to that Ga atom. The Ge–F bond forms before the path's start. A rough scan in DFT found no higher saddle on the way into that adduct. In r²SCAN+rVV10 this path's own products lie 0.1 eV above the saddle. Once the gas had left, the ligand moved to another atom. It's on the prepared surface, which can rebuild to a lower form. In r²SCAN+rVV10 it is the leaving molecule's desorption (with any later settling of the surface), after the exchange, from the most strongly bound state that a separate search found, into which no path was calculated. Along the path alone it's 0.64 eV. Its own record lists a doubt.", "r²SCAN+rVV10": 1.12, "HSE06-D3(BJ)": 0.95, "rev-vdW-DF2": 0.75, "RPBE": 0.91, "ωB97M-V": 1.04}, {"member": "HCl", "note": "F* + HCl → Cl* + HF. H goes to a bridging F of the same Ga atom. The H–F bond is already made at the path's start, and its forming may have a barrier. In r²SCAN+rVV10 this path's own products lie 0.4 eV above the saddle. It's on the prepared surface, which can rebuild to a lower form. Only a later part of the step has a saddle."}, {"member": "NbCl₅", "note": "F* + NbCl₅ → Cl* + NbFCl₄. Nb goes to a terminal F that isn't bonded to that Ga atom. The Nb–F bond is already made at the path's start, and its forming may have a barrier. In r²SCAN+rVV10 this path's own products lie 0.9 eV above the saddle. Once the gas had left, the ligand moved to another atom. It's on the prepared surface, which can rebuild to a lower form. In r²SCAN+rVV10 it is the leaving molecule's desorption (with any later settling of the surface), after the exchange, from the most strongly bound state that a separate search found, into which no path was calculated. Along the path alone it's 1.44 eV.", "r²SCAN+rVV10": 2.11, "HSE06-D3(BJ)": 2.03, "rev-vdW-DF2": 1.66, "RPBE": 0.58, "ωB97M-V": 2.09}, {"member": "PCl₃", "note": "F* + PCl₃ → Cl* + PFCl₂. P goes to a bridging F that isn't bonded to that Ga atom. It's on the prepared surface, which can rebuild to a lower form. In r²SCAN+rVV10 it is the leaving molecule's desorption (with any later settling of the surface), after the exchange, from the most strongly bound state that a separate search found, into which no path was calculated. Along the path alone it's 0.63 eV. Its own record lists a doubt. ", "HSE06-D3(BJ)": 0.62, "rev-vdW-DF2": 0.53, "RPBE": 1.06}, {"member": "SOCl₂", "note": "F* + SOCl₂ → Cl* + SOFCl. S goes to a bridging F that isn't bonded to that Ga atom. It's on the prepared surface, which can rebuild to a lower form. No saddle was found on its path, and the barrier is unknown."}, {"member": "SiCl(CH₃)₃", "note": "F* + SiCl(CH₃)₃ → Cl* + SiF(CH₃)₃. Si goes to a terminal F that isn't bonded to that Ga atom. Once the gas had left, the ligand moved to another atom. It's on the prepared surface, which can rebuild to a lower form. In r²SCAN+rVV10 it is the leaving molecule's desorption (with any later settling of the surface), after the exchange, from the most strongly bound state that a separate search found, into which no path was calculated. Along the path alone it's 0.64 eV. Its own record lists a doubt.", "r²SCAN+rVV10": 1.28, "HSE06-D3(BJ)": 1.17, "rev-vdW-DF2": 0.98, "RPBE": 0.77, "ωB97M-V": 1.26}, {"member": "SiCl₂(CH₃)₂", "note": "F* + SiCl₂(CH₃)₂ → Cl* + SiFCl(CH₃)₂. Si goes to a terminal F that isn't bonded to that Ga atom. Once the gas had left, the ligand moved to another atom. It's on the prepared surface, which can rebuild to a lower form. In r²SCAN+rVV10 it is the leaving molecule's desorption (with any later settling of the surface), after the exchange, from the most strongly bound state that a separate search found, into which no path was calculated. Along the path alone it's 0.42 eV. Its own record lists a doubt.", "r²SCAN+rVV10": 1.11, "HSE06-D3(BJ)": 1.01, "rev-vdW-DF2": 0.82, "ωB97M-V": 1.09}, {"member": "SiCl₄", "note": "F* + SiCl₄ → Cl* + SiFCl₃. Si goes to a terminal F that isn't bonded to that Ga atom. The Si–F bond forms before the path's start. A rough scan in DFT found no higher saddle on the way into that adduct. Once the gas had left, the ligand moved to another atom. A rearrangement probably hides the desorption's cost, so it may be far too low. It's on the prepared surface, which can rebuild to a lower form. In r²SCAN+rVV10 it is the leaving molecule's desorption (with any later settling of the surface), after the exchange, from the most strongly bound state that a separate search found, into which no path was calculated. Along the path alone it's 0.41 eV. Its own record lists a doubt.", "r²SCAN+rVV10": 0.78, "HSE06-D3(BJ)": 0.71, "rev-vdW-DF2": 0.52, "RPBE": 1.08, "ωB97M-V": 0.77}, {"member": "SiF₃Cl", "note": "F* + SiF₃Cl → Cl* + SiF₄. Si goes to a terminal F that isn't bonded to that Ga atom. The Si–F bond forms before the path's start. A rough scan in DFT found no higher saddle on the way into that adduct. Once the gas had left, the ligand moved to another atom. It's on the prepared surface, which can rebuild to a lower form. In r²SCAN+rVV10 it is the leaving molecule's desorption (with any later settling of the surface), after the exchange, from the most strongly bound state that a separate search found, into which no path was calculated. Along the path alone it's 0.47 eV. Its own record lists a doubt.", "r²SCAN+rVV10": 0.75, "HSE06-D3(BJ)": 0.52, "rev-vdW-DF2": 0.45, "RPBE": 0.96, "ωB97M-V": 0.67}, {"member": "SiHCl(CH₃)₂", "note": "F* + SiHCl(CH₃)₂ → Cl* + SiHF(CH₃)₂. Si goes to a terminal F that isn't bonded to that Ga atom. Once the gas had left, the ligand moved to another atom. A rearrangement probably hides the desorption's cost, so it may be far too low. It's on the prepared surface, which can rebuild to a lower form. In r²SCAN+rVV10 it is the leaving molecule's desorption (with any later settling of the surface), after the exchange, from the most strongly bound state that a separate search found, into which no path was calculated. Along the path alone it's 0.54 eV. Its own record lists a doubt.", "r²SCAN+rVV10": 1.21, "HSE06-D3(BJ)": 1.09, "rev-vdW-DF2": 0.92, "RPBE": 1.08, "ωB97M-V": 1.18}, {"member": "SiH₂Cl₂", "note": "F* + SiH₂Cl₂ → Cl* + SiH₂FCl. Si goes to a terminal F that isn't bonded to that Ga atom. The Si–F bond forms before the path's start. Any barrier on the way into that adduct is unknown. Once the gas had left, the ligand moved to another atom. It's on the prepared surface, which can rebuild to a lower form. In r²SCAN+rVV10 it is the leaving molecule's desorption (with any later settling of the surface), after the exchange, from the most strongly bound state that a separate search found, into which no path was calculated. Along the path alone it's 0.17 eV. Its own record lists a doubt.", "r²SCAN+rVV10": 0.96, "HSE06-D3(BJ)": 0.89, "rev-vdW-DF2": 0.71, "RPBE": 0.58, "ωB97M-V": 0.95}, {"member": "SnCl₄", "note": "F* + SnCl₄ → Cl* + SnFCl₃. Sn goes to a bridging F of the same Ga atom. The Sn–F bond is already made at the path's start, and its forming may have a barrier. In r²SCAN+rVV10 this path's own products lie 0.8 eV above the saddle. No path was converged up to one of its minima, so a higher saddle may lie there. It's on the prepared surface, which can rebuild to a lower form. In r²SCAN+rVV10 it is the leaving molecule's desorption (with any later settling of the surface), after the exchange, from the most strongly bound state that a separate search found, into which no path was calculated. Along the path alone it's 1.53 eV. Its own record lists a doubt.", "r²SCAN+rVV10": 1.87, "HSE06-D3(BJ)": 1.68, "rev-vdW-DF2": 1.38, "RPBE": 0.92, "ωB97M-V": 1.77}, {"member": "TiCl₄", "note": "F* + TiCl₄ → Cl* + TiFCl₃. Ti goes to a bridging F of the same Ga atom. The Ti–F bond is already made at the path's start, and its forming may have a barrier. In r²SCAN+rVV10 this path's own products lie 0.4 eV above the saddle. No path was converged up to one of its minima, so a higher saddle may lie there. It's on the prepared surface, which can rebuild to a lower form. In r²SCAN+rVV10 it is the leaving molecule's desorption (with any later settling of the surface), after the exchange, from the most strongly bound state that a separate search found, into which no path was calculated. Along the path alone it's 1.33 eV. Its own record lists a doubt.", "r²SCAN+rVV10": 1.5, "HSE06-D3(BJ)": 1.35, "rev-vdW-DF2": 1.0, "RPBE": 0.27, "ωB97M-V": 1.41}]}, {"quantity": "the saddle's energy from the gas, in eV", "methods_and_checks": ["A model of a step in thermal atomic layer etching. Materials and reagents are varied systematically, so this pair needn't be a known or workable etch. A star marks what is bound to the surface. Each gas is the one written molecule, though some would condense or form dimers, as those of Al and Ga do strongly. Plane-wave PAW DFT on slabs in the DFT code, with no zero-point terms. A learned potential proposed the structures, r²SCAN+rVV10 converged them, and any other method is a single point on those. This sort missed our check against the temperatures at which chlorosilanes begin to exchange Cl for F on fluoride powders, which tests only an order. Over 14 cases, the path's highest point over the free reagent in r²SCAN+rVV10 put 16 of 22 like pairs (73%) in the measured order, where the mark was 75% and chance gives 50%. No other reagent or sort of surface was tested. Si(CH₃)₄, which doesn't react, lay above SiCl₄ on 5 of the 5 fluorides that have both values, where the mark was 5 of 6. No single step's measured barrier was found. RPBE has no dispersion term, so can put a state that dispersion binds, as it does a large adsorbed molecule, far too high. The methods' agreement is therefore also counted without it. A search with twice the effort and another seed led DFT to a highest saddle or a product over 0.1 eV lower in 8 of 28 repeated cases (by up to 1.19 eV), and to another sort of outcome in 3. On bare oxides alone, it found a lower one in 4 of 7. "], "members": [{"member": "AlCl(CH₃)₂", "note": "F* + AlCl(CH₃)₂ → Cl* + AlF(CH₃)₂. Al goes to a terminal F that isn't bonded to that Ga atom. The Al–F bond is already made at the path's start, and its forming may have a barrier. In r²SCAN+rVV10 this path's own products lie 1.4 eV above the saddle. Once the gas had left, the ligand moved to another atom. It's on the prepared surface, which can rebuild to a lower form.", "r²SCAN+rVV10": -1.97, "HSE06-D3(BJ)": -1.82, "rev-vdW-DF2": -1.6, "RPBE": -0.34, "ωB97M-V": -1.96}, {"member": "AlCl₂(CH₃)", "note": "F* + AlCl₂(CH₃) → Cl* + AlFCl(CH₃). Al goes to a bridging F that isn't bonded to that Ga atom. In r²SCAN+rVV10 this path's own products lie 1.3 eV above the saddle. No path was converged up to one of its minima, so a higher saddle may lie there. It's on the prepared surface, which can rebuild to a lower form. Its own record lists a doubt.", "r²SCAN+rVV10": -1.91, "HSE06-D3(BJ)": -1.82, "rev-vdW-DF2": -1.46, "RPBE": -0.08, "ωB97M-V": -1.8}, {"member": "AlCl₃", "note": "F* + AlCl₃ → Cl* + AlFCl₂. Al goes to a bridging F that isn't bonded to that Ga atom. In r²SCAN+rVV10 this path's own products lie 1.2 eV above the saddle. No path was converged up to one of its minima, so a higher saddle may lie there. It's on the prepared surface, which can rebuild to a lower form. Its own record lists a doubt.", "r²SCAN+rVV10": -1.86, "HSE06-D3(BJ)": -1.79, "rev-vdW-DF2": -1.38, "RPBE": -0.03, "ωB97M-V": -1.74}, {"member": "BCl₃", "note": "F* + BCl₃ → Cl* + BFCl₂. B goes to a terminal F that isn't bonded to that Ga atom. Once the gas had left, the ligand moved to another atom. It's on the prepared surface, which can rebuild to a lower form. The path rises with no saddle."}, {"member": "CCl₄", "note": "F* + CCl₄ → Cl* + CFCl₃. C goes to a terminal F that isn't bonded to that Ga atom. On its way CCl₃ is held as a cation, with a Bader charge of +0.9. Once the gas had left, the ligand moved to another atom. It's on the prepared surface, which can rebuild to a lower form. Its own record lists a doubt. Its saddle is very loose, or another motion's.", "r²SCAN+rVV10": -0.23, "HSE06-D3(BJ)": 0.0, "rev-vdW-DF2": -0.06, "RPBE": 0.85, "ωB97M-V": 0.01}, {"member": "CH₃COCl", "note": "F* + CH₃COCl → Cl* + CH₃COF. C goes to a terminal F that isn't bonded to that Ga atom. On its way C₂H₃O is held as a cation, with a Bader charge of +0.8. In r²SCAN+rVV10 this path's own products lie 0.4 eV above the saddle. Once the gas had left, the ligand moved to another atom. It's on the prepared surface, which can rebuild to a lower form. Only a part of the step has a saddle."}, {"member": "GaCl₃", "note": "F* + GaCl₃ → Cl* + GaFCl₂. Ga goes to a terminal F that isn't bonded to that Ga atom. The Ga–F bond is already made at the path's start, and its forming may have a barrier. In r²SCAN+rVV10 this path's own products lie 1.3 eV above the saddle. Once the gas had left, the ligand moved to another atom. It's on the prepared surface, which can rebuild to a lower form.", "r²SCAN+rVV10": -1.24, "HSE06-D3(BJ)": -1.09, "rev-vdW-DF2": -0.82, "RPBE": 0.34, "ωB97M-V": -1.2}, {"member": "GeCl₄", "note": "F* + GeCl₄ → Cl* + GeFCl₃. Ge goes to a terminal F that isn't bonded to that Ga atom. The Ge–F bond forms before the path's start. A rough scan in DFT found no higher saddle on the way into that adduct. In r²SCAN+rVV10 this path's own products lie 0.1 eV above the saddle. Once the gas had left, the ligand moved to another atom. It's on the prepared surface, which can rebuild to a lower form. Its own record lists a doubt.", "r²SCAN+rVV10": -0.36, "HSE06-D3(BJ)": -0.3, "rev-vdW-DF2": -0.14, "RPBE": 0.91, "ωB97M-V": -0.28}, {"member": "HCl", "note": "F* + HCl → Cl* + HF. H goes to a bridging F of the same Ga atom. The H–F bond is already made at the path's start, and its forming may have a barrier. In r²SCAN+rVV10 this path's own products lie 0.4 eV above the saddle. It's on the prepared surface, which can rebuild to a lower form. Its path's highest saddle is another motion's."}, {"member": "NbCl₅", "note": "F* + NbCl₅ → Cl* + NbFCl₄. Nb goes to a terminal F that isn't bonded to that Ga atom. The Nb–F bond is already made at the path's start, and its forming may have a barrier. In r²SCAN+rVV10 this path's own products lie 0.9 eV above the saddle. Once the gas had left, the ligand moved to another atom. It's on the prepared surface, which can rebuild to a lower form.", "r²SCAN+rVV10": -1.51, "HSE06-D3(BJ)": -1.44, "rev-vdW-DF2": -1.11, "RPBE": 0.36, "ωB97M-V": -1.55}, {"member": "PCl₃", "note": "F* + PCl₃ → Cl* + PFCl₂. P goes to a bridging F that isn't bonded to that Ga atom. It's on the prepared surface, which can rebuild to a lower form. Its own record lists a doubt.", "r²SCAN+rVV10": -0.29, "HSE06-D3(BJ)": -0.2, "rev-vdW-DF2": -0.16, "RPBE": 1.06, "ωB97M-V": -0.11}, {"member": "SOCl₂", "note": "F* + SOCl₂ → Cl* + SOFCl. S goes to a bridging F that isn't bonded to that Ga atom. It's on the prepared surface, which can rebuild to a lower form. No saddle was found on its path, and the barrier is unknown."}, {"member": "SiCl(CH₃)₃", "note": "F* + SiCl(CH₃)₃ → Cl* + SiF(CH₃)₃. Si goes to a terminal F that isn't bonded to that Ga atom. Once the gas had left, the ligand moved to another atom. It's on the prepared surface, which can rebuild to a lower form. Its own record lists a doubt.", "r²SCAN+rVV10": -0.57, "HSE06-D3(BJ)": -0.49, "rev-vdW-DF2": -0.36, "RPBE": 0.77, "ωB97M-V": -0.56}, {"member": "SiCl₂(CH₃)₂", "note": "F* + SiCl₂(CH₃)₂ → Cl* + SiFCl(CH₃)₂. Si goes to a terminal F that isn't bonded to that Ga atom. Once the gas had left, the ligand moved to another atom. It's on the prepared surface, which can rebuild to a lower form. Its own record lists a doubt.", "r²SCAN+rVV10": -0.8, "HSE06-D3(BJ)": -0.74, "rev-vdW-DF2": -0.55, "ωB97M-V": -0.8}, {"member": "SiCl₄", "note": "F* + SiCl₄ → Cl* + SiFCl₃. Si goes to a terminal F that isn't bonded to that Ga atom. The Si–F bond forms before the path's start. A rough scan in DFT found no higher saddle on the way into that adduct. Once the gas had left, the ligand moved to another atom. It's on the prepared surface, which can rebuild to a lower form. Its own record lists a doubt.", "r²SCAN+rVV10": -0.37, "HSE06-D3(BJ)": -0.31, "rev-vdW-DF2": -0.13, "RPBE": 1.08, "ωB97M-V": -0.33}, {"member": "SiF₃Cl", "note": "F* + SiF₃Cl → Cl* + SiF₄. Si goes to a terminal F that isn't bonded to that Ga atom. The Si–F bond forms before the path's start. A rough scan in DFT found no higher saddle on the way into that adduct. Once the gas had left, the ligand moved to another atom. It's on the prepared surface, which can rebuild to a lower form. Its own record lists a doubt.", "r²SCAN+rVV10": -0.47, "HSE06-D3(BJ)": -0.3, "rev-vdW-DF2": -0.12, "RPBE": 0.96, "ωB97M-V": -0.39}, {"member": "SiHCl(CH₃)₂", "note": "F* + SiHCl(CH₃)₂ → Cl* + SiHF(CH₃)₂. Si goes to a terminal F that isn't bonded to that Ga atom. Once the gas had left, the ligand moved to another atom. It's on the prepared surface, which can rebuild to a lower form. Its own record lists a doubt.", "r²SCAN+rVV10": -0.54, "HSE06-D3(BJ)": -0.42, "rev-vdW-DF2": -0.28, "RPBE": 1.08, "ωB97M-V": -0.54}, {"member": "SiH₂Cl₂", "note": "F* + SiH₂Cl₂ → Cl* + SiH₂FCl. Si goes to a terminal F that isn't bonded to that Ga atom. The Si–F bond forms before the path's start. Any barrier on the way into that adduct is unknown. Once the gas had left, the ligand moved to another atom. It's on the prepared surface, which can rebuild to a lower form. Its own record lists a doubt.", "r²SCAN+rVV10": -0.78, "rev-vdW-DF2": -0.53, "RPBE": 0.55, "ωB97M-V": -0.76}, {"member": "SnCl₄", "note": "F* + SnCl₄ → Cl* + SnFCl₃. Sn goes to a bridging F of the same Ga atom. The Sn–F bond is already made at the path's start, and its forming may have a barrier. In r²SCAN+rVV10 this path's own products lie 0.8 eV above the saddle. No path was converged up to one of its minima, so a higher saddle may lie there. It's on the prepared surface, which can rebuild to a lower form. Its own record lists a doubt.", "r²SCAN+rVV10": -0.83, "HSE06-D3(BJ)": -0.74, "rev-vdW-DF2": -0.44, "RPBE": 0.92}, {"member": "TiCl₄", "note": "F* + TiCl₄ → Cl* + TiFCl₃. Ti goes to a bridging F of the same Ga atom. The Ti–F bond is already made at the path's start, and its forming may have a barrier. In r²SCAN+rVV10 this path's own products lie 0.4 eV above the saddle. No path was converged up to one of its minima, so a higher saddle may lie there. It's on the prepared surface, which can rebuild to a lower form. Its own record lists a doubt. Its saddle is very loose, or another motion's.", "r²SCAN+rVV10": -0.97, "HSE06-D3(BJ)": -1.06, "rev-vdW-DF2": -0.65, "RPBE": 0.27, "ωB97M-V": -0.9}]}, {"quantity": "the adsorption energy, in eV", "methods_and_checks": ["A model of a step in thermal atomic layer etching. Materials and reagents are varied systematically, so this pair needn't be a known or workable etch. A star marks what is bound to the surface. Each gas is the one written molecule, though some would condense or form dimers, as those of Al and Ga do strongly. Plane-wave PAW DFT on slabs in the DFT code, with no zero-point terms. A learned potential proposed the structures, r²SCAN+rVV10 converged them, and any other method is a single point on those. This sort missed our check against the temperatures at which chlorosilanes begin to exchange Cl for F on fluoride powders, which tests only an order. Over 14 cases, the path's highest point over the free reagent in r²SCAN+rVV10 put 16 of 22 like pairs (73%) in the measured order, where the mark was 75% and chance gives 50%. No other reagent or sort of surface was tested. Si(CH₃)₄, which doesn't react, lay above SiCl₄ on 5 of the 5 fluorides that have both values, where the mark was 5 of 6. No single step's measured barrier was found. RPBE has no dispersion term, so can put a state that dispersion binds, as it does a large adsorbed molecule, far too high. The methods' agreement is therefore also counted without it. A search with twice the effort and another seed led DFT to a highest saddle or a product over 0.1 eV lower in 8 of 28 repeated cases (by up to 1.19 eV), and to another sort of outcome in 3. On bare oxides alone, it found a lower one in 4 of 7. "], "members": [{"member": "AlCl(CH₃)₂", "note": "F* + AlCl(CH₃)₂ → Cl* + AlF(CH₃)₂. The gas is bound as an adduct, by its Al to the surface's F. Once the gas had left, the ligand moved to another atom. It's on the prepared surface, which can rebuild to a lower form.", "r²SCAN+rVV10": -2.41, "HSE06-D3(BJ)": -2.27, "rev-vdW-DF2": -1.99, "RPBE": -0.75, "ωB97M-V": -2.32}, {"member": "AlCl₂(CH₃)", "note": "F* + AlCl₂(CH₃) → Cl* + AlFCl(CH₃). The gas is bound as an adduct, by its Al to the surface's F. It's on the prepared surface, which can rebuild to a lower form. Its own record lists a doubt.", "r²SCAN+rVV10": -2.62, "HSE06-D3(BJ)": -2.54, "rev-vdW-DF2": -2.24, "RPBE": -1.13, "ωB97M-V": -2.55}, {"member": "AlCl₃", "note": "F* + AlCl₃ → Cl* + AlFCl₂. The gas is bound as an adduct, by its Al to the surface's F. It's on the prepared surface, which can rebuild to a lower form. Its own record lists a doubt.", "r²SCAN+rVV10": -2.55, "HSE06-D3(BJ)": -2.47, "rev-vdW-DF2": -2.15, "RPBE": -1.06, "ωB97M-V": -2.47}, {"member": "BCl₃", "note": "F* + BCl₃ → Cl* + BFCl₂. The gas is bound as an adduct, by its B to the surface's F. Once the gas had left, the ligand moved to another atom. It's on the prepared surface, which can rebuild to a lower form. Its own record lists a doubt.", "r²SCAN+rVV10": -1.56, "HSE06-D3(BJ)": -1.49, "rev-vdW-DF2": -1.26, "RPBE": -0.19, "ωB97M-V": -1.53}, {"member": "CCl₄", "note": "F* + CCl₄ → Cl* + CFCl₃. Once the gas had left, the ligand moved to another atom. It's on the prepared surface, which can rebuild to a lower form. Its own record lists a doubt.", "r²SCAN+rVV10": -0.68, "HSE06-D3(BJ)": -0.58, "rev-vdW-DF2": -0.47, "RPBE": 0.55, "ωB97M-V": -0.61}, {"member": "CH₃COCl", "note": "F* + CH₃COCl → Cl* + CH₃COF. Once the gas had left, the ligand moved to another atom. It's on the prepared surface, which can rebuild to a lower form. Its own record lists a doubt.", "r²SCAN+rVV10": -1.2, "HSE06-D3(BJ)": -1.1, "rev-vdW-DF2": -0.97, "RPBE": -0.13, "ωB97M-V": -1.2}, {"member": "GaCl₃", "note": "F* + GaCl₃ → Cl* + GaFCl₂. The gas is bound as an adduct, by its Ga to the surface's F. Once the gas had left, the ligand moved to another atom. It's on the prepared surface, which can rebuild to a lower form.", "r²SCAN+rVV10": -2.0, "HSE06-D3(BJ)": -1.88, "rev-vdW-DF2": -1.57, "RPBE": -0.47, "ωB97M-V": -1.91}, {"member": "GeCl₄", "note": "F* + GeCl₄ → Cl* + GeFCl₃. The gas is bound as an adduct, by its Ge to the surface's F. Once the gas had left, the ligand moved to another atom. It's on the prepared surface, which can rebuild to a lower form. Its own record lists a doubt.", "r²SCAN+rVV10": -0.89, "HSE06-D3(BJ)": -0.79, "rev-vdW-DF2": -0.61, "RPBE": 0.56, "ωB97M-V": -0.81}, {"member": "HCl", "note": "No reliable value was found."}, {"member": "NbCl₅", "note": "F* + NbCl₅ → Cl* + NbFCl₄. The gas is bound as an adduct, by its Nb to the surface's F. Once the gas had left, the ligand moved to another atom. It's on the prepared surface, which can rebuild to a lower form.", "r²SCAN+rVV10": -2.01, "HSE06-D3(BJ)": -1.97, "rev-vdW-DF2": -1.61, "RPBE": -0.22, "ωB97M-V": -2.01}, {"member": "PCl₃", "note": "F* + PCl₃ → Cl* + PFCl₂. It's on the prepared surface, which can rebuild to a lower form. Its own record lists a doubt.", "r²SCAN+rVV10": -0.86, "HSE06-D3(BJ)": -0.82, "rev-vdW-DF2": -0.68, "RPBE": 0.27, "ωB97M-V": -0.82}, {"member": "SOCl₂", "note": "F* + SOCl₂ → Cl* + SOFCl. It's on the prepared surface, which can rebuild to a lower form.", "r²SCAN+rVV10": -1.12, "HSE06-D3(BJ)": -1.09, "rev-vdW-DF2": -0.84, "RPBE": 0.02, "ωB97M-V": -1.18}, {"member": "SiCl(CH₃)₃", "note": "F* + SiCl(CH₃)₃ → Cl* + SiF(CH₃)₃. Once the gas had left, the ligand moved to another atom. It's on the prepared surface, which can rebuild to a lower form. Its own record lists a doubt.", "r²SCAN+rVV10": -1.06, "HSE06-D3(BJ)": -0.99, "rev-vdW-DF2": -0.83, "RPBE": 0.21, "ωB97M-V": -1.03}, {"member": "SiCl₂(CH₃)₂", "note": "F* + SiCl₂(CH₃)₂ → Cl* + SiFCl(CH₃)₂. Once the gas had left, the ligand moved to another atom. It's on the prepared surface, which can rebuild to a lower form. Its own record lists a doubt.", "r²SCAN+rVV10": -0.97, "HSE06-D3(BJ)": -0.91, "rev-vdW-DF2": -0.74, "RPBE": 0.28}, {"member": "SiCl₄", "note": "F* + SiCl₄ → Cl* + SiFCl₃. The gas is bound as an adduct, by its Si to the surface's F. Once the gas had left, the ligand moved to another atom. It's on the prepared surface, which can rebuild to a lower form. Its own record lists a doubt.", "r²SCAN+rVV10": -0.78, "HSE06-D3(BJ)": -0.72, "rev-vdW-DF2": -0.51, "RPBE": 0.68}, {"member": "SiF₃Cl", "note": "F* + SiF₃Cl → Cl* + SiF₄. The gas is bound as an adduct, by its Si to the surface's F. Once the gas had left, the ligand moved to another atom. It's on the prepared surface, which can rebuild to a lower form. Its own record lists a doubt.", "HSE06-D3(BJ)": -0.78, "rev-vdW-DF2": -0.57, "RPBE": 0.44, "ωB97M-V": -0.87}, {"member": "SiHCl(CH₃)₂", "note": "F* + SiHCl(CH₃)₂ → Cl* + SiHF(CH₃)₂. Once the gas had left, the ligand moved to another atom. It's on the prepared surface, which can rebuild to a lower form. Its own record lists a doubt.", "r²SCAN+rVV10": -1.08, "HSE06-D3(BJ)": -1.06, "rev-vdW-DF2": -0.89, "RPBE": 0.1, "ωB97M-V": -1.07}, {"member": "SiH₂Cl₂", "note": "F* + SiH₂Cl₂ → Cl* + SiH₂FCl. The gas is bound as an adduct, by its Si to the surface's F. Once the gas had left, the ligand moved to another atom. It's on the prepared surface, which can rebuild to a lower form. Its own record lists a doubt.", "r²SCAN+rVV10": -0.88, "HSE06-D3(BJ)": -0.8, "rev-vdW-DF2": -0.59, "RPBE": 0.58, "ωB97M-V": -0.82}, {"member": "SnCl₄", "note": "F* + SnCl₄ → Cl* + SnFCl₃. The gas is bound as an adduct, by its Sn to the surface's F. It's on the prepared surface, which can rebuild to a lower form. Its own record lists a doubt.", "r²SCAN+rVV10": -1.45, "HSE06-D3(BJ)": -1.33, "rev-vdW-DF2": -1.07, "RPBE": 0.14, "ωB97M-V": -1.34}, {"member": "TiCl₄", "note": "F* + TiCl₄ → Cl* + TiFCl₃. The gas is bound as an adduct, by its Ti to the surface's F. It's on the prepared surface, which can rebuild to a lower form. Its own record lists a doubt.", "r²SCAN+rVV10": -1.5, "HSE06-D3(BJ)": -1.46, "rev-vdW-DF2": -1.14, "RPBE": 0.06, "ωB97M-V": -1.44}]}, {"quantity": "the reaction energy, in eV", "methods_and_checks": ["A model of a step in thermal atomic layer etching. Materials and reagents are varied systematically, so this pair needn't be a known or workable etch. A star marks what is bound to the surface. Each gas is the one written molecule, though some would condense or form dimers, as those of Al and Ga do strongly. Plane-wave PAW DFT on slabs in the DFT code, with no zero-point terms. A learned potential proposed the structures, r²SCAN+rVV10 converged them, and any other method is a single point on those. This sort missed our check against the temperatures at which chlorosilanes begin to exchange Cl for F on fluoride powders, which tests only an order. Over 14 cases, the path's highest point over the free reagent in r²SCAN+rVV10 put 16 of 22 like pairs (73%) in the measured order, where the mark was 75% and chance gives 50%. No other reagent or sort of surface was tested. Si(CH₃)₄, which doesn't react, lay above SiCl₄ on 5 of the 5 fluorides that have both values, where the mark was 5 of 6. No single step's measured barrier was found. RPBE has no dispersion term, so can put a state that dispersion binds, as it does a large adsorbed molecule, far too high. The methods' agreement is therefore also counted without it. A search with twice the effort and another seed led DFT to a highest saddle or a product over 0.1 eV lower in 8 of 28 repeated cases (by up to 1.19 eV), and to another sort of outcome in 3. On bare oxides alone, it found a lower one in 4 of 7. "], "members": [{"member": "AlCl(CH₃)₂", "note": "F* + AlCl(CH₃)₂ → Cl* + AlF(CH₃)₂. It's on the prepared surface, which can rebuild to a lower form. The surface after is in the lowest form that was found with the ligand on that atom, and not the path's own.", "r²SCAN+rVV10": -0.6, "rev-vdW-DF2": -0.63, "RPBE": -0.43, "HSE06-D3(BJ)": -0.68, "ωB97M-V": -0.6}, {"member": "AlCl₂(CH₃)", "note": "F* + AlCl₂(CH₃) → Cl* + AlFCl(CH₃). It's on the prepared surface, which can rebuild to a lower form. Its own record lists a doubt.", "r²SCAN+rVV10": -0.63, "HSE06-D3(BJ)": -0.7, "rev-vdW-DF2": -0.64, "RPBE": -0.44, "ωB97M-V": -0.63}, {"member": "AlCl₃", "note": "F* + AlCl₃ → Cl* + AlFCl₂. It's on the prepared surface, which can rebuild to a lower form. Its own record lists a doubt.", "r²SCAN+rVV10": -0.62, "HSE06-D3(BJ)": -0.69, "rev-vdW-DF2": -0.63, "RPBE": -0.43, "ωB97M-V": -0.61}, {"member": "BCl₃", "note": "F* + BCl₃ → Cl* + BFCl₂. It's on the prepared surface, which can rebuild to a lower form. The surface after is in the lowest form that was found with the ligand on that atom, and not the path's own. Its own record lists a doubt.", "r²SCAN+rVV10": -0.99, "RPBE": -0.76, "HSE06-D3(BJ)": -1.07, "ωB97M-V": -1.0}, {"member": "CCl₄", "note": "F* + CCl₄ → Cl* + CFCl₃. It's on the prepared surface, which can rebuild to a lower form. The surface after is in the lowest form that was found with the ligand on that atom, and not the path's own. Its own record lists a doubt.", "r²SCAN+rVV10": -0.65, "rev-vdW-DF2": -0.55, "RPBE": -0.44, "HSE06-D3(BJ)": -0.71, "ωB97M-V": -0.6}, {"member": "CH₃COCl", "note": "F* + CH₃COCl → Cl* + CH₃COF. It's on the prepared surface, which can rebuild to a lower form. The surface after is in the lowest form that was found with the ligand on that atom, and not the path's own. Its own record lists a doubt.", "r²SCAN+rVV10": -0.55, "rev-vdW-DF2": -0.5, "RPBE": -0.34, "HSE06-D3(BJ)": -0.69, "ωB97M-V": -0.61}, {"member": "GaCl₃", "note": "F* + GaCl₃ → Cl* + GaFCl₂. It's on the prepared surface, which can rebuild to a lower form. The surface after is in the lowest form that was found with the ligand on that atom, and not the path's own.", "r²SCAN+rVV10": -0.04, "rev-vdW-DF2": -0.04, "RPBE": 0.11, "HSE06-D3(BJ)": -0.1, "ωB97M-V": -0.02}, {"member": "GeCl₄", "note": "F* + GeCl₄ → Cl* + GeFCl₃. It's on the prepared surface, which can rebuild to a lower form. The surface after is in the lowest form that was found with the ligand on that atom, and not the path's own. Its own record lists a doubt.", "r²SCAN+rVV10": -0.31, "rev-vdW-DF2": -0.27, "RPBE": -0.12, "HSE06-D3(BJ)": -0.36, "ωB97M-V": -0.29}, {"member": "HCl", "note": "F* + HCl → Cl* + HF. It's on the prepared surface, which can rebuild to a lower form. Its own record lists a doubt.", "r²SCAN+rVV10": -0.38, "HSE06-D3(BJ)": -0.53, "rev-vdW-DF2": -0.38, "RPBE": -0.22, "ωB97M-V": -0.39}, {"member": "NbCl₅", "note": "F* + NbCl₅ → Cl* + NbFCl₄. It's on the prepared surface, which can rebuild to a lower form. The surface after is in the lowest form that was found with the ligand on that atom, and not the path's own.", "r²SCAN+rVV10": -0.63, "rev-vdW-DF2": -0.6, "RPBE": -0.48, "HSE06-D3(BJ)": -0.67, "ωB97M-V": -0.67}, {"member": "PCl₃", "note": "F* + PCl₃ → Cl* + PFCl₂. It's on the prepared surface, which can rebuild to a lower form. The surface after is in the lowest form that was found with the ligand on that atom, and not the path's own. Its own record lists a doubt.", "r²SCAN+rVV10": -0.69, "rev-vdW-DF2": -0.63, "RPBE": -0.45, "HSE06-D3(BJ)": -0.76}, {"member": "SOCl₂", "note": "F* + SOCl₂ → Cl* + SOFCl. It's on the prepared surface, which can rebuild to a lower form. The surface after is in the lowest form that was found with the ligand on that atom, and not the path's own.", "r²SCAN+rVV10": -0.44, "rev-vdW-DF2": -0.37, "RPBE": -0.21, "HSE06-D3(BJ)": -0.55, "ωB97M-V": -0.54}, {"member": "SiCl(CH₃)₃", "note": "F* + SiCl(CH₃)₃ → Cl* + SiF(CH₃)₃. It's on the prepared surface, which can rebuild to a lower form. The surface after is in the lowest form that was found with the ligand on that atom, and not the path's own. Its own record lists a doubt.", "r²SCAN+rVV10": -0.78, "rev-vdW-DF2": -0.74, "RPBE": -0.56, "HSE06-D3(BJ)": -0.83, "ωB97M-V": -0.77}, {"member": "SiCl₂(CH₃)₂", "note": "F* + SiCl₂(CH₃)₂ → Cl* + SiFCl(CH₃)₂. It's on the prepared surface, which can rebuild to a lower form. The surface after is in the lowest form that was found with the ligand on that atom, and not the path's own. Its own record lists a doubt.", "r²SCAN+rVV10": -0.86, "rev-vdW-DF2": -0.81, "RPBE": -0.63, "HSE06-D3(BJ)": -0.9, "ωB97M-V": -0.84}, {"member": "SiCl₄", "note": "F* + SiCl₄ → Cl* + SiFCl₃. It's on the prepared surface, which can rebuild to a lower form. The surface after is in the lowest form that was found with the ligand on that atom, and not the path's own. Its own record lists a doubt.", "r²SCAN+rVV10": -0.93, "rev-vdW-DF2": -0.86, "RPBE": -0.68, "HSE06-D3(BJ)": -0.97, "ωB97M-V": -0.91}, {"member": "SiF₃Cl", "note": "F* + SiF₃Cl → Cl* + SiF₄. It's on the prepared surface, which can rebuild to a lower form. The surface after is in the lowest form that was found with the ligand on that atom, and not the path's own. Its own record lists a doubt.", "rev-vdW-DF2": -0.9, "RPBE": -0.69, "HSE06-D3(BJ)": -1.02, "ωB97M-V": -0.93}, {"member": "SiHCl(CH₃)₂", "note": "F* + SiHCl(CH₃)₂ → Cl* + SiHF(CH₃)₂. It's on the prepared surface, which can rebuild to a lower form. The surface after is in the lowest form that was found with the ligand on that atom, and not the path's own. Its own record lists a doubt.", "r²SCAN+rVV10": -0.78, "rev-vdW-DF2": -0.75, "RPBE": -0.55, "HSE06-D3(BJ)": -0.83, "ωB97M-V": -0.77}, {"member": "SiH₂Cl₂", "note": "F* + SiH₂Cl₂ → Cl* + SiH₂FCl. It's on the prepared surface, which can rebuild to a lower form. The surface after is in the lowest form that was found with the ligand on that atom, and not the path's own. Its own record lists a doubt.", "r²SCAN+rVV10": -0.84, "rev-vdW-DF2": -0.8, "RPBE": -0.6, "HSE06-D3(BJ)": -0.89, "ωB97M-V": -0.83}, {"member": "SnCl₄", "note": "F* + SnCl₄ → Cl* + SnFCl₃. It's on the prepared surface, which can rebuild to a lower form. Its own record lists a doubt.", "r²SCAN+rVV10": -0.06, "HSE06-D3(BJ)": -0.1, "rev-vdW-DF2": -0.05, "RPBE": 0.08, "ωB97M-V": -0.03}, {"member": "TiCl₄", "note": "F* + TiCl₄ → Cl* + TiFCl₃. It's on the prepared surface, which can rebuild to a lower form. Its own record lists a doubt.", "r²SCAN+rVV10": -0.6, "HSE06-D3(BJ)": -0.67, "rev-vdW-DF2": -0.59, "RPBE": -0.47, "ωB97M-V": -0.63}]}]}